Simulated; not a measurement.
{"formula": "CuScO2", "space_group": "R-3m", "property": "point defect", "of": {"defect": "F on O's site"}, "method": {"name": "HSE06 supercell at one k-point, with the atoms held where r²SCAN left them after a search in PBEsol, and corrected for its size", "program": "VASP 6.6.1, with our DFT code for the band gap and the permittivities, and pydefect 0.10.1 for the correction", "known_error": "Twenty donors' levels were 0.13 eV from measured ones on average, but the eight deeper than 0.1 eV were 0.3 off and the worst 1.2."}, "notes": ["Charges from +1 to −1 were calculated, in a supercell of 60 atoms whose images lie 9.6 Å apart. There, at one mean-value k-point, away from Γ, VASP relaxed nine defect structures with PBEsol, and then, with r²SCAN, the best at each charge that the defect held. A relaxation stops, often at its first step in the second functional, once it is predicted to gain under 4 meV more in the first or 8 meV in the second, and that gain is counted. One that runs out of steps may have up to 50 meV left. The size correction (after Kumagai and Oba) uses a static permittivity of 8.0 to 14.8 by axis.", "Only the nearest neighbours are listed, so longer bonds may be left out.", "The remaining notes are on the crystal's structure and ground state.", "r²SCAN binds monovalent Cu in oxides too weakly against divalent Cu and the metal, by about 0.1 eV for each Cu atom in our test against measurement. So it makes Cu₂O unstable against CuO and Cu, though the real one is stable.", "r²SCAN puts Cu's and Ag's filled d levels too high, so such a compound's gap is typically 0.8 to 1.5 eV too narrow, and can close."], "caution": "Some of these results are doubtful; see the notes after them.", "values": {"host_band_gap_eV": 3.6, "stable_charges": [1, -1], "further_charges_may_be_stable": true, "transition_levels": [{"charges": "+1/-1", "above_valence_band_eV": 2.84, "below_conduction_band_eV": 0.76}]}, "structure": {"cell": {"a": 3.216, "c": 17.031}, "sites": [["Cu", "3a", 0, 0, 0], ["Sc", "3b", 0, 0, 0.5], ["O", "6c", 0, 0, 0.107]], "relaxed_in": "r²SCAN", "starting_structure": "a measured one from the Crystallography Open Database"}, "ground_state": {"method": "r²SCAN", "program": "our DFT code", "energy_above_hull_meV_per_atom": 12, "magnetic_order": "none"}, "notes_on_the_results": {"notes": ["VASP then ran HSE06 on three of the defect's structures and on the perfect cell, with the atoms held. Those are the states that were stable in r²SCAN or might become so, and the hybrid hasn't tested any other charge. The valence-band top is the perfect cell's highest level, moved by r²SCAN's step from its k-point to the true top, and the gap of 3.6 eV is HSE06's by our DFT code.", "As the Fermi level rises through the gap, the defect's charge goes from +1 to −1. (+1/−1) lies 2.84 eV above the valence-band top and 0.76 eV below the conduction-band bottom. It takes more than one electron at once, but there the charge 0 lies 0.00 eV higher, so near that a negative U isn't shown.", "Counting from the valence-band top, the study from r²SCAN's energies, in the same gap, has (+1/0) at 2.64 eV; (0/−1) at 2.66 eV.", "At a charge of +1, it has 1 Cu at 1.88 Å and 3 Sc at 2.26 Å, where O had 1 Cu at 1.82 Å and 3 Sc at 2.12 Å. At a charge of −1, it has 3 Sc at 2.12 to 2.22 Å, 1 Cu at 2.30 Å and 1 O at 2.57 Å, where O had 1 Cu at 1.82 Å, 3 Sc at 2.12 Å and 1 O at 2.75 Å, and lies 0.3 Å off the site, and one Cu atom has moved 0.7 Å off its site.", "HSE06 often makes so wide a gap too narrow, by a few tenths of an eV or, in the widest, by over 2 eV, so levels may lie further from one edge or both than is given, and one just inside the true gap may be missed."]}, "run_times": {"this_property": ["Our DFT code, r²SCAN single point (4 atoms, 196 k-points): 3 s on 4 vCPUs (AMD EPYC).", "Our DFT code, HSE06 single point with band energies, 2 runs (4 atoms, 196 k-points): 7 s (bands at 1 k-point) and 23 s (bands at 3 k-points) on 16 vCPUs (AMD EPYC).", "Our DFT code, r²SCAN single point with band energies (4 atoms, 432 k-points, bands at 4 k-points): 3 s on 4 vCPUs (AMD EPYC).", "Our DFT code, r²SCAN DFPT Γ-point phonons, permittivity and Born charges with their ground state (4 atoms, 338 k-points, further k-points of its own for the field's response): 13 s on 4 vCPUs (AMD EPYC).", "pydefect, finite-size charge corrections, 10 runs: 2 to 3 s each on 4 vCPUs, summing to 23 s.", "Its runs, timed or not, include those on the perfect crystal, and the semilocal search for the defect's structures."]}}